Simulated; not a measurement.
{"title": "The residual resistivity of Mo (bcc) with Ir on sites of Mo, 3.0 for each 100 of all its sites", "composition, at.%": {"Mo": 97.0, "Ir": 3.0}, "the perfect crystal": "Mo (bcc), Im-3m (229)", "series": ["The residual resistivity of Mo (bcc) with Ir on sites of Mo", "The residual resistivity of Mo (bcc) with defects, about 3 for each 100 of all the crystal's sites", "The residual resistivity of metals with Ir on sites of the host, about 3 for each 100 of all the crystal's sites"], "method": "The Kubo–Greenwood formula, summed by our own script on the levels and velocities of plane-wave PAW DFT in VASP 6.6.1, in r²SCAN, PBEsol and LDA, all on structures that PBEsol relaxed at 400 eV on 2×2×2 k-points. Each method has one self-consistent run on each cell, on 8 other inequivalent k-points, at 400 eV, with a Gaussian smearing of 0.1 eV and the PBE PAW datasets Mo and Ir. The runs have no spin, and no moments were tried. A periodic cell conducts perfectly by itself, so each one's conductivity, as a mean over directions, was summed with an added scattering rate η of 0.1 to 0.5 eV (a Lorentzian's half width), and fitted to 1/(ρ + aη) + cη. The result is the cells' mean ρ, and the extrapolation is our own. The atoms are at rest, so it leaves out phonons, as well as grain boundaries, surfaces, spin–orbit coupling and localisation beyond the cell.", "structures found by": "Three supercells of different shapes each had 200 Mo sites. In each, 6 random Mo atoms were replaced by Ir. Each cell was shaken and relaxed on the learned potential PET-MAD, and PBEsol then relaxed its atoms and its cell. The disorder is frozen in, and wasn't annealed. We didn't calculate whether the crystal would hold so much, or would hold it in this form, so a real film may instead have other defects, clusters or a second phase.", "our tests": "We compared about 680 of our results with about 3 defects for each 100 sites, in PBEsol, with the dilute limit by another method and program, which they needn't match exactly. In hosts with ample carriers, about 530 defects with no spin gave a median of 0.99 times that limit, with four fifths between 0.78 and 1.22 times, and all between 0.3 and 2.5. Another 70 weak scatterers, whose limit is under 5 µΩ·cm, gave 0.8 to 2.3 times, and 34 that were run with spin 0.2 to 1.9. In semimetals and other hosts with few carriers, 46 gave 0.1 to 3.3 times. That leaves out the cases that we call unresolved and ten whose guests lay in another place, and no larger amount was compared. The functionals share these errors, so their spread is no bound on them.", "lab check": "This method narrowly passed its lab check on crystals. r²SCAN (or PBEsol, for three with moments) was off by a factor of 1.32 on average, where our limit for passing is 1.35, against the measured residual resistivities of 21 crystals with 2 to 26% of vacancies or solutes. It gave 0.6 to 1.3 times the measured value, but 3.5 times for one nitride whose perfect crystal is unstable. It put in the right order all ten pairs that differ only in amount, and whose measured values differ by over 20%. None had interstitials or exchanged atoms, and none was of NiAl, TiN, Ru, Mo, Rh or Ir.", "results": {"r²SCAN": {"the residual resistivity, in µΩ·cm": 12.4, "the same from each cell alone, µΩ·cm": [13.5, 12.3, 11.4], "the same from η of 0.2 to 0.6 eV, µΩ·cm": 13.2, "the same for the perfect crystal, which should give zero, µΩ·cm": 0.1, "states at the Fermi level, per eV and atom": 0.63, "the perfect crystal's states there": 0.52}, "PBEsol": {"the residual resistivity, in µΩ·cm": 12.2, "the same from each cell alone, µΩ·cm": [12.6, 12.0, 12.1], "the same from η of 0.2 to 0.6 eV, µΩ·cm": 13.0, "the same for the perfect crystal, which should give zero, µΩ·cm": 0.1, "states at the Fermi level, per eV and atom": 0.69, "the perfect crystal's states there": 0.57}, "LDA": {"the residual resistivity, in µΩ·cm": 12.3, "the same from each cell alone, µΩ·cm": [12.7, 11.7, 12.3], "the same from η of 0.2 to 0.6 eV, µΩ·cm": 13.0, "the same for the perfect crystal, which should give zero, µΩ·cm": 0.1, "states at the Fermi level, per eV and atom": 0.69, "the perfect crystal's states there": 0.57}}, "the methods' range, as % of their mean": 2, "the resistivity over the number of defects for each 100 of all the sites, µΩ·cm": {"r²SCAN": 4.1, "PBEsol": 4.1, "LDA": 4.1}, "each element's rough share of the states at the Fermi level within the atoms' spheres, in r²SCAN, %": {"Mo": 94, "Ir": 6}, "the relaxed cells, in PBEsol": {"density, g/cm³": 10.8, "the perfect crystal's density, g/cm³": 10.5, "swelling over the perfect crystal with as many sites, % by volume (unsure by 0.5 points or more)": -0.3, "the largest principal strain of any cell against the perfect crystal, at equal volumes, % (unsure by up to 2 points)": 0.1, "rms move of the atoms from their sites, Å": 0.03, "shortest and typical distance from an atom of the first element to the nearest of the second, Å": {"Ir–Ir": [2.88, 5.27], "Ir–Mo": [2.64, 2.72], "Mo–Mo": [2.61, 2.68]}}, "the first cell": {"vectors, Å": [[-3.129, -6.242, -12.481], [3.127, -12.472, 6.235], [-14.037, -1.555, 4.667]], "atoms, Å": [["Mo", -9.39, -18.75, -3.11], ["Mo", -7.8, -17.19, -4.71], ["Mo", -6.25, -15.6, -6.25], ["Mo", -6.21, -18.7, -3.1], ["Mo", -4.69, -17.16, -4.69], ["Mo", -3.13, -15.6, -6.25], ["Mo", -1.56, -14.04, -7.8], ["Mo", -1.56, -17.15, -4.69], ["Mo", -14.04, -14.03, -4.7], ["Mo", -12.49, -12.47, -6.26], ["Mo", -14.04, -17.15, -1.58], ["Mo", -12.48, -15.6, -3.14], ["Mo", -10.92, -14.04, -4.7], ["Mo", -9.37, -12.51, -6.26], ["Mo", -7.79, -10.92, -7.75], ["Mo", -6.27, -9.36, -9.37], ["Mo", -4.71, -7.8, -10.92], ["Mo", -12.48, -18.7, -0.01], ["Mo", -10.94, -17.16, -1.59], ["Mo", -9.36, -15.61, -3.09], ["Mo", -7.81, -14.01, -4.69], ["Mo", -6.22, -12.5, -6.27], ["Mo", -4.69, -10.92, -7.8], ["Mo", -3.13, -9.36, -9.36], ["Mo", -7.77, -17.18, -1.6], ["Mo", -6.24, -15.59, -3.13], ["Mo", -4.68, -14.04, -4.69], ["Mo", -3.12, -12.48, -6.25], ["Mo", -1.57, -10.92, -7.82], ["Mo", -4.67, -17.14, -1.56], ["Mo", -3.12, -15.59, -3.13], ["Mo", -1.55, -14.03, -4.69], ["Mo", 0.0, -15.59, -3.13], ["Mo", -15.6, -9.36, -6.26], ["Mo", -14.07, -7.76, -7.79], ["Mo", -14.03, -10.91, -4.69], ["Mo", -12.48, -9.33, -6.29], ["Mo", -10.91, -7.77, -7.86], ["Mo", -14.04, -14.03, -1.58], ["Mo", -12.49, -12.47, -3.15], ["Mo", -10.88, -10.92, -4.69], ["Mo", -9.39, -9.33, -6.27], ["Mo", -7.81, -7.8, -7.81], ["Mo", -6.25, -6.24, -9.37], ["Mo", -12.43, -15.59, -0.02], ["Mo", -10.95, -14.02, -1.59], ["Mo", -9.38, -12.5, -3.1], ["Mo", -6.22, -9.34, -6.27], ["Mo", -4.68, -7.79, -7.81], ["Mo", -3.12, -6.24, -9.36], ["Mo", -10.94, -17.17, 1.57], ["Mo", -7.78, -14.02, -1.6], ["Mo", -6.21, -12.49, -3.12], ["Mo", -4.73, -10.92, -4.67], ["Mo", -3.12, -9.36, -6.24], ["Mo", -15.6, -9.36, -3.14], ["Mo", -7.77, -17.17, 1.56], ["Mo", -6.29, -15.59, -0.01], ["Mo", -4.67, -14.04, -1.55], ["Mo", -3.12, -12.47, -3.13], ["Mo", -1.58, -10.92, -4.69], ["Mo", -3.13, -15.59, -0.01], ["Mo", -1.55, -14.04, -1.58], ["Mo", 0.0, -12.48, -3.13], ["Mo", 0.0, -15.59, -0.01], ["Mo", -14.04, -7.8, -4.7], ["Mo", -12.48, -6.19, -6.25], ["Mo", -14.04, -10.91, -1.57], ["Mo", -12.48, -9.36, -3.15], ["Mo", -10.93, -7.8, -4.71], ["Mo", -9.36, -6.23, -6.23], ["Mo", -12.48, -12.47, -0.02], ["Mo", -10.92, -10.91, -1.57], ["Mo", -9.38, -9.33, -3.11], ["Mo", -7.81, -7.84, -4.69], ["Mo", -6.25, -6.24, -6.24], ["Mo", -4.69, -4.68, -7.8], ["Mo", -12.47, -15.58, 3.1], ["Mo", -10.94, -14.01, 1.57], ["Mo", -9.36, -12.52, -0.01], ["Mo", -7.8, -10.91, -1.62], ["Mo", -6.21, -9.33, -3.11], ["Mo", -4.69, -7.8, -4.69], ["Mo", -3.12, -6.24, -6.24], ["Mo", -9.35, -15.59, 3.06], ["Mo", -7.77, -14.0, 1.58], ["Mo", -6.27, -12.5, -0.03], ["Mo", -4.69, -10.92, -1.52], ["Mo", -3.12, -9.36, -3.13], ["Mo", -1.57, -7.81, -4.69], ["Mo", -6.23, -15.59, 3.13], ["Mo", -4.68, -13.99, 1.57], ["Mo", -3.1, -12.5, -0.03], ["Mo", -1.56, -10.92, -1.57], ["Mo", -14.03, -10.92, 1.54], ["Mo", -1.56, -14.03, 1.55], ["Mo", 0.01, -12.48, -0.01], ["Mo", 1.56, -14.02, 1.55], ["Mo", -15.61, -6.24, -3.13], ["Mo", -14.04, -7.79, -1.58], ["Mo", -12.48, -6.24, -3.12], ["Mo", -12.48, -9.36, -0.02], ["Mo", -10.93, -7.79, -1.57], ["Mo", -9.35, -6.24, -3.12], ["Mo", -7.8, -4.68, -4.68], ["Mo", -12.48, -12.44, 3.11], ["Mo", -10.9, -10.91, 1.54], ["Mo", -9.35, -9.38, -0.02], ["Mo", -7.81, -7.79, -1.58], ["Mo", -6.24, -6.24, -3.13], ["Mo", -4.68, -4.68, -4.69], ["Mo", -10.91, -14.03, 4.67], ["Mo", -9.35, -12.47, 3.1], ["Mo", -7.75, -10.91, 1.53], ["Mo", -6.26, -9.33, -0.03], ["Mo", -4.67, -7.79, -1.56], ["Mo", -3.12, -6.24, -3.12], ["Mo", -1.56, -4.68, -4.68], ["Mo", -9.35, -15.59, 6.21], ["Mo", -7.8, -14.04, 4.68], ["Mo", -6.25, -12.49, 3.14], ["Mo", -3.1, -9.33, -0.03], ["Mo", -1.55, -7.79, -1.57], ["Mo", -4.68, -14.03, 4.72], ["Mo", -3.09, -12.5, 3.14], ["Mo", -1.61, -10.92, 1.55], ["Mo", 0.0, -9.36, 0.0], ["Mo", -1.55, -14.04, 4.68], ["Mo", 0.01, -12.48, 3.12], ["Mo", 1.55, -10.92, 1.56], ["Mo", -14.04, -4.67, -1.57], ["Mo", -14.06, -7.81, 1.52], ["Mo", -12.49, -6.25, 0.02], ["Mo", -10.93, -4.68, -1.59], ["Mo", -12.47, -9.3, 3.1], ["Mo", -10.89, -7.81, 1.52], ["Mo", -9.36, -6.24, -0.01], ["Mo", -7.8, -4.68, -1.57], ["Mo", -6.24, -3.12, -3.12], ["Mo", -10.92, -10.91, 4.66], ["Mo", -9.36, -9.33, 3.11], ["Mo", -7.8, -7.77, 1.55], ["Mo", -6.23, -6.24, -0.01], ["Mo", -4.66, -4.69, -1.57], ["Mo", -3.12, -3.12, -3.12], ["Mo", -10.89, -14.03, 7.79], ["Mo", -9.37, -12.46, 6.22], ["Mo", -7.81, -10.91, 4.65], ["Mo", -6.26, -9.33, 3.14], ["Mo", -4.68, -7.84, 1.55], ["Mo", -3.12, -6.23, 0.0], ["Mo", -1.51, -4.68, -1.56], ["Mo", -7.75, -14.01, 7.77], ["Mo", -6.27, -12.45, 6.21], ["Mo", -4.68, -10.91, 4.62], ["Mo", -3.1, -9.33, 3.13], ["Mo", -1.57, -7.8, 1.56], ["Mo", -0.02, -6.26, 0.02], ["Mo", -3.09, -12.45, 6.21], ["Mo", -1.54, -10.9, 4.66], ["Mo", 0.0, -9.36, 3.12], ["Mo", 0.01, -12.48, 6.23], ["Mo", 1.57, -10.92, 4.67], ["Mo", -14.06, -4.65, 1.52], ["Mo", -10.92, -4.67, 1.46], ["Mo", -9.37, -3.13, 0.03], ["Mo", -12.47, -9.36, 6.22], ["Mo", -10.9, -7.81, 4.69], ["Mo", -9.41, -6.18, 3.11], ["Mo", -7.78, -4.64, 1.53], ["Mo", -6.22, -3.16, -0.03], ["Mo", -10.91, -10.91, 7.78], ["Mo", -9.34, -9.36, 6.24], ["Mo", -7.81, -7.79, 4.66], ["Mo", -6.25, -6.23, 3.11], ["Mo", -4.68, -4.69, 1.57], ["Mo", -3.12, -3.12, 0.0], ["Mo", -1.54, -1.56, -1.56], ["Mo", -9.36, -12.5, 9.33], ["Mo", -7.79, -10.91, 7.79], ["Mo", -6.23, -9.36, 6.25], ["Mo", -4.68, -7.79, 4.67], ["Mo", -3.12, -6.23, 3.11], ["Mo", -1.56, -4.68, 1.56], ["Mo", -0.02, -3.09, 0.02], ["Mo", -1.54, -7.79, 4.67], ["Mo", 0.0, -6.23, 3.12], ["Mo", -12.42, -3.17, 3.11], ["Mo", -12.49, -6.25, 6.19], ["Mo", -10.92, -4.68, 4.74], ["Mo", -7.75, -4.7, 4.7], ["Mo", -6.28, -3.14, 3.13], ["Mo", -4.73, -1.56, 1.56], ["Mo", -14.04, -1.56, 4.67], ["Ir", -7.82, -10.92, -4.69], ["Ir", -9.35, -15.58, -0.02], ["Ir", -4.68, -10.92, 1.55], ["Ir", -12.47, -6.23, 3.11], ["Ir", -9.41, -3.18, 3.18], ["Ir", -7.75, -1.5, 1.51]]}, "run_times": ["relaxations with the learned potential PET-MAD, and not DFT, 4 runs (200 atoms): 18 to 41 s each on 4 vCPUs (AMD EPYC).", "PBEsol relaxation, in VASP, 8 runs (200 atoms): 296 to 1,795 s each on 32 vCPUs (AMD EPYC, Intel Xeon).", "r²SCAN single point with optical matrix elements, in VASP, 6 runs (200 atoms): 2,181 to 5,513 s each on 32 vCPUs (AMD EPYC).", "PBEsol single point with optical matrix elements, in VASP, 6 runs (200 atoms): 1,168 to 3,451 s each on 32 vCPUs (AMD EPYC, Intel Xeon).", "LDA single point with optical matrix elements, in VASP, 6 runs (200 atoms): 1,130 to 3,336 s each on 32 vCPUs (AMD EPYC, Intel Xeon)."]}